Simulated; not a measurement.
{"formula": "C7H8O3S", "space_group": "P2_12_12_1", "property": "refractive index and optical absorption", "method": {"name": "r²SCAN+rVV10 by independent particles, moved to HSE06's gap, without excitons, local fields, phonons or spin–orbit coupling", "program": "dft", "known_error": "In our tests on three crystals of molecules or rare-gas atoms the refractive index was 6 to 9% too high, partly because their relaxed cells are denser than the measured ones."}, "notes": ["Local fields, which are strong in a molecule or a molecular ion, would lower the index most along its bonds, and can halve the birefringence, though they hardly changed a carbonate's.", "The onsets rest on HSE06's gap, which is too narrow in such crystals, and leave out excitons, which lower a real edge and so take back much of that error, or reverse it. In our two tests, that gap lay 0.3 and 0.4 eV above the measured edge of absorption.", "Coordinates of k are in the reciprocal axes of the conventional cell.", "The remaining notes are on the crystal's structure and ground state.", "In a crystal of molecules, the gap in r²SCAN+rVV10 was typically 35 to 45% narrower than by G₀W₀ in our tests."], "structure": {"cell": {"a": 4.835, "b": 7.808, "c": 18.507}, "sites": [["C", "4a", -0.0024, 0.1092, 0.0801], ["C", "4a", 0.0213, 0.0532, 0.3656], ["C", "4a", 0.0559, 0.3871, 0.1207], ["C", "4a", 0.1467, 0.5516, 0.716], ["C", "4a", 0.1998, 0.9171, 0.596], ["C", "4a", 0.228, 0.672, 0.6666], ["C", "4a", 0.2391, 0.1533, 0.4027], ["H", "4a", -0.0159, 0.5595, 0.7556], ["H", "4a", 0.0605, 0.5439, 0.4696], ["H", "4a", 0.0734, 0.8683, 0.5516], ["H", "4a", 0.1293, 0.5624, 0.375], ["H", "4a", 0.0776, 0.9273, 0.9106], ["H", "4a", 0.1575, 0.0529, 0.6042], ["H", "4a", 0.2004, 0.7377, 0.8688], ["H", "4a", 0.1889, 0.7509, 0.9984], ["O", "4a", 0.0627, 0.7879, 0.431], ["O", "4a", 0.1217, 0.8326, 0.6622], ["O", "4a", 0.1448, 0.2125, 0.472], ["S", "4a", 0.1673, 0.6333, 0.2057]], "relaxed_in": "r²SCAN+rVV10", "starting_structure": "a measured one from the Crystallography Open Database"}, "values": {"refractive_index_at_long_wavelengths": 1.77, "electronic_permittivity": 3.13, "refractive_index_at_589_nm": 1.81, "refractive_index_at_589_nm_by_polarisation": {"along a": 1.73, "along b": 1.92, "along c": 1.78}, "birefringence_at_long_wavelengths": 0.159, "birefringence_at_589_nm": 0.182, "abbe_number": 24, "onset_of_direct_absorption_at_1_per_μm_eV": 4.52, "onset_above_band_gap_eV": 0.0, "onset_of_direct_absorption_at_10_per_μm_eV": 4.55, "direct_absorption_at_589_nm_per_μm": 0, "efficiency_of_an_ideal_solar_cell_0.5_μm_thick_by_direct_absorption_percent": 0.0}, "ground_state": {"method": "r²SCAN+rVV10", "program": "dft", "energy_above_hull_meV_per_atom": 272, "magnetic_order": "none"}, "notes_on_the_results": {"notes": ["Every transition is moved up by 0.81 eV, which makes the least direct gap 4.52 eV, as in HSE06. That is also its band gap.", "The transition across r²SCAN+rVV10's least direct gap, at a point near k = (0.48, 0, 0), is weak: its Kane energy 2|p|²/m is 0.88 eV, as a mean over polarisations (1.6 along a, 0.07 along b and 1.0 along c). Several states lie at each end, and the Kane energy is summed over those at one end. The first transition at that point whose mean Kane energy is 1 eV or more lies 0.16 eV higher. But absorption is strong just above that gap, so the transition across the least direct gap doesn't describe the edge.", "The polarisations' onsets lie close together: their spread, from where one reaches 1 per μm to where all do, is 0.02 eV.", "Up to 12 eV, the mean ε₂, smoothed by 0.1 eV, has peaks of 5.3 at 4.8 eV, 0.58 at 5.9 eV and 2.1 at 7.5 eV."]}, "run_times": {"this_property": ["HSE06 single point with band energies (76 atoms, 8 k-points, bands at 6 k-points): 51 s on 16 vCPUs (AMD EPYC).", "r²SCAN+rVV10 single point with independent-particle optics (76 atoms, 24 k-points, 295 bands, k·p interpolation between the k-points): 2.9 min on 16 vCPUs (Intel Xeon).", "r²SCAN+rVV10 single point with independent-particle optics (76 atoms, 24 k-points, 1 k-point for the optics, 112 empty bands): 71 s on 16 vCPUs (Intel Xeon).", "Together these used 78 vCPU-minutes."]}}